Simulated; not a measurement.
{"formula": "C23H28NO3P", "space_group": "P1", "property": "relaxed structure and formation energy", "method": {"name": "r²SCAN+rVV10", "program": "dft", "known_error": "On molecular and organic crystals with hydrogen in our tests, none with a Hubbard U, it put 14 formation energies 0.1 eV per atom below their measured enthalpies, and made volumes 5% too small, on average. Its competing phases and elements may have used any of our builds. Put on one zero, their energies agreed within 0.13 meV per atom in nine of ten, but about one magnetic run in fifty ended in another state."}, "notes": ["The hull is built from a list of measured and predicted phases of these elements, in the same method. Most of those were relaxed by a learned potential and then loosely by DFT, which in a few left the potential's cell as it was.", "The formation energy leaves out zero-point energy, which matters with so much hydrogen.", "The cohesive energy is relative to free atoms, and not to free molecules.", "An organic compound can lie far above the hull and still keep, since its bonds change only over high barriers.", "The groups are judged by their atoms' distances, and leave out bonds to metals.", "A label such as C1 counts that element's sites, in the structure's order.", "The formation energy is relative to graphite, H₂ molecules, black P (measured enthalpies usually start from red P or else from white P, which lies higher), O₂ molecules and N₂ molecules.", "Our list of phases has no other structure of this formula, so none was compared.", "In a crystal of molecules, the gap in r²SCAN+rVV10 was typically 35 to 45% narrower than by G₀W₀ in our tests."], "values": {"formation_energy_eV_per_atom": -0.172, "energy_above_hull_meV_per_atom": 180, "cohesive_energy_eV_per_atom": 4.81, "band_gap_eV": 3.57, "gap_is_direct": false, "least_direct_gap_eV": 3.66, "density_g_per_cm3": 1.31, "volume_Å3_per_atom": 8.96, "magnetic_order": "none", "covalent_groups_of_non_metals_per_formula_unit": {"C23H28NO3P": 1}, "dimensions_of_bonding": 0, "is_polar": true, "nearest_neighbours_Å": {"C–H": 1.08, "C–C": 1.21, "C–N": 1.34, "C–O": 1.46, "P–O": 1.46}, "neighbours": {"C1": "2 H at 1.09 Å (107° apart), 1 N at 1.48 Å and 1 C at 1.50 Å (N–C–C 114°)", "C2 and C14": "3 C at 1.39 to 1.50 Å", "C3": "2 H at 1.09 Å (109° apart), 1 O at 1.46 Å and 1 C at 1.53 Å (O–C–C 113°)", "C4, C5, C9, C13, C17, C18, C19, C20, C21 and C23": "1 H at 1.08 to 1.09 Å and 2 C at 1.39 to 1.40 Å (C–C–C 120 to 121°)", "C6, C12, C15 and C22": "3 H at 1.09 to 1.10 Å and 1 C at 1.53 Å", "C7": "4 C (3 at 1.53 and 1 at 1.54 Å)", "C8": "1 C at 1.21 Å and 1 N at 1.34 Å (C–C–N 177°)", "C10": "2 C at 1.21 and 1.42 Å (176° apart)", "C11": "1 H at 1.10 Å, 1 O at 1.48 Å and 2 C at 1.54 Å", "C16": "1 H at 1.10 Å and 3 C (2 at 1.53 and 1 at 1.54 Å)", "H1, H2, H3, H4, H5, H6, H7, H8, H9, H10, H11, H12, H13, H14, H15, H16, H17, H18, H19, H20, H21, H22, H23, H24, H25, H26, H27 and H28": "1 C at 1.08 to 1.10 Å", "P": "3 O (1 at 1.46, 1 at 1.57 and 1 at 1.58 Å) and 1 N at 1.69 Å", "O1 and O3": "1 C at 1.46 to 1.48 Å and 1 P at 1.57 to 1.58 Å (C–O–P 117 to 118°)", "O2": "1 P at 1.46 Å", "N": "2 C at 1.34 and 1.48 Å (117° apart) and 1 P at 1.69 Å"}, "lowest_mixture_of_other_formulas": [{"formula": "CH4", "space_group": "I-43m", "share_of_atoms": 0.536, "formation_energy_eV_per_atom": -0.258, "structure_is_from": "the Materials Project"}, {"formula": "C", "share_of_atoms": 0.304}, {"formula": "(NH4)4P4O12", "space_group": "Cmce", "share_of_atoms": 0.161, "formation_energy_eV_per_atom": -1.334, "structure_is_from": "the Materials Project"}], "energy_above_that_mixture_meV_per_atom": 180}, "structure": {"cell": {"a": 5.722, "b": 9.587, "c": 9.875, "alpha": 109.5, "beta": 93.95, "gamma": 97.87}, "sites": [["C", "1a", 0, 0, 0], ["C", "1a", 0.003, 0.9202, 0.1078], ["C", "1a", 0.1365, 0.0707, 0.6631], ["C", "1a", 0.1702, 0.7555, 0.2118], ["C", "1a", 0.1764, 0.833, 0.1154], ["C", "1a", 0.2465, 0.3054, 0.6183], ["C", "1a", 0.3497, 0.186, 0.6622], ["C", "1a", 0.3542, 0.1821, 0.1035], ["C", "1a", 0.4165, 0.5231, 0.392], ["C", "1a", 0.4505, 0.2835, 0.2114], ["C", "1a", 0.4847, 0.2536, 0.8166], ["C", "1a", 0.5072, 0.1102, 0.5503], ["C", "1a", 0.5027, 0.6423, 0.5188], ["C", "1a", 0.5485, 0.4078, 0.337], ["C", "1a", 0.5994, 0.5351, 0.9035], ["C", "1a", 0.6903, 0.3854, 0.8485], ["C", "1a", 0.7236, 0.6497, 0.5918], ["C", "1a", 0.772, 0.4171, 0.4107], ["C", "1a", 0.8166, 0.8491, 0.2926], ["C", "1a", 0.8245, 0.929, 0.1981], ["C", "1a", 0.8583, 0.5376, 0.5369], ["C", "1a", 0.8859, 0.3858, 0.9624], ["C", "1a", 0.9896, 0.7622, 0.3], ["H", "1a", 0.0127, 0.1239, 0.7353], ["H", "1a", 0.0431, 0.0147, 0.5541], ["H", "1a", 0.1346, 0.2519, 0.5143], ["H", "1a", 0.1385, 0.3648, 0.6982], ["H", "1a", 0.2436, 0.5152, 0.3351], ["H", "1a", 0.3065, 0.6886, 0.217], ["H", "1a", 0.3157, 0.8251, 0.0453], ["H", "1a", 0.387, 0.3871, 0.6051], ["H", "1a", 0.3575, 0.29, 0.8939], ["H", "1a", 0.405, 0.065, 0.4426], ["H", "1a", 0.3971, 0.729, 0.5622], ["H", "1a", 0.4633, 0.5483, 0.8282], ["H", "1a", 0.5271, 0.547, 1.0059], ["H", "1a", 0.5728, 0.0179, 0.5734], ["H", "1a", 0.6599, 0.1902, 0.5466], ["H", "1a", 0.7458, 0.6284, 0.925], ["H", "1a", 0.6753, 0.8546, 0.361], ["H", "1a", 0.6899, 0.9974, 0.1931], ["H", "1a", 0.7671, 0.3769, 0.7479], ["H", "1a", 0.7879, 0.7421, 0.6916], ["H", "1a", 0.8157, 0.3969, 0.0652], ["H", "1a", 0.8752, 0.3287, 0.3678], ["H", "1a", 0.8893, 0.0871, 0.0305], ["H", "1a", 0.9641, 0.2841, 0.9306], ["H", "1a", 0.9228, 0.9224, 0.8928], ["H", "1a", 1.0262, 0.4821, 0.9817], ["H", "1a", 0.9827, 0.701, 0.3746], ["H", "1a", 1.0317, 0.5447, 0.5928], ["P", "1a", 0.3894, 0.9926, 0.8469], ["O", "1a", 0.2052, 0.95, 0.7072], ["O", "1a", 0.4937, 0.8634, 0.8527], ["O", "1a", 0.5766, 0.1291, 0.8475], ["N", "1a", 0.2384, 0.0719, 0.9856]], "relaxed_in": "r²SCAN+rVV10", "before_relaxation": {"source": "a measured one from the Crystallography Open Database", "space_group": "P1", "cell": {"a": 5.872, "b": 9.695, "c": 9.999, "alpha": 109.91, "beta": 93.65, "gamma": 97.85}, "sites": [["C", "1a", 0, 0, 0], ["C", "1a", 0.0009, 0.9224, 0.108], ["C", "1a", 0.1255, 0.0687, 0.6711], ["C", "1a", 0.161, 0.7626, 0.2142], ["C", "1a", 0.1693, 0.8382, 0.1183], ["C", "1a", 0.2145, 0.3003, 0.6232], ["C", "1a", 0.327, 0.1861, 0.6674], ["C", "1a", 0.3432, 0.1842, 0.1075], ["C", "1a", 0.4078, 0.5234, 0.3951], ["C", "1a", 0.4345, 0.2833, 0.2125], ["C", "1a", 0.4591, 0.2573, 0.8195], ["C", "1a", 0.4832, 0.1137, 0.5555], ["C", "1a", 0.494, 0.6419, 0.5189], ["C", "1a", 0.5334, 0.4088, 0.339], ["C", "1a", 0.5651, 0.5375, 0.9018], ["C", "1a", 0.6567, 0.3901, 0.8492], ["C", "1a", 0.7093, 0.6487, 0.5878], ["C", "1a", 0.7503, 0.418, 0.4095], ["C", "1a", 0.8171, 0.8551, 0.2906], ["C", "1a", 0.8259, 0.9322, 0.1967], ["C", "1a", 0.8367, 0.5383, 0.5332], ["C", "1a", 0.8487, 0.3946, 0.9631], ["C", "1a", 0.9846, 0.7692, 0.2988], ["H", "1a", 0.021, 0.1182, 0.739], ["H", "1a", 0.0359, 0.0233, 0.5749], ["H", "1a", 0.1124, 0.2492, 0.5332], ["H", "1a", 0.1238, 0.3513, 0.6982], ["H", "1a", 0.2608, 0.5198, 0.3473], ["H", "1a", 0.2782, 0.706, 0.2212], ["H", "1a", 0.2912, 0.8321, 0.0595], ["H", "1a", 0.3352, 0.3733, 0.6099], ["H", "1a", 0.3438, 0.2902, 0.8881], ["H", "1a", 0.3921, 0.0687, 0.461], ["H", "1a", 0.4057, 0.7185, 0.5568], ["H", "1a", 0.4469, 0.5391, 0.8288], ["H", "1a", 0.4969, 0.5474, 0.9908], ["H", "1a", 0.5473, 0.0366, 0.5811], ["H", "1a", 0.6098, 0.1896, 0.553], ["H", "1a", 0.6928, 0.6203, 0.9193], ["H", "1a", 0.6958, 0.861, 0.3498], ["H", "1a", 0.712, 0.992, 0.1927], ["H", "1a", 0.7253, 0.3811, 0.7582], ["H", "1a", 0.769, 0.7302, 0.6732], ["H", "1a", 0.7844, 0.4059, 0.0536], ["H", "1a", 0.8395, 0.3415, 0.3727], ["H", "1a", 0.8979, 0.0759, 0.0275], ["H", "1a", 0.9119, 0.3017, 0.9311], ["H", "1a", 0.9334, 0.9261, 0.9051], ["H", "1a", 0.9722, 0.4789, 0.9773], ["H", "1a", 0.9772, 0.7154, 0.3624], ["H", "1a", 0.9852, 0.5442, 0.5803], ["P", "1a", 0.3829, 0.9992, 0.8518], ["O", "1a", 0.2037, 0.9516, 0.7138], ["O", "1a", 0.4957, 0.8763, 0.8582], ["O", "1a", 0.557, 0.1368, 0.8506], ["N", "1a", 0.233, 0.0735, 0.9872]]}}, "measured": ["Measured at 173 K: a = 5.872 Å, b = 9.695 Å, c = 9.999 Å, α = 109.91°, β = 93.65° and γ = 97.85° (DeKorver et al., Organic letters, 2011; COD 1502447). The relaxed volume is 4.7% smaller. In the measured cell, the relaxed fractional coordinates put every atom but H within 0.16 Å of its measured place, and every H within 0.29 Å. A measured place of H is often rough, above all where it was found with X-rays, which hardly see H and put it too near the atom that it is bonded to."], "notes_on_the_results": {"notes": ["DFT reaches this structure both by itself and after a learned potential has taken the relaxation's first steps. No distortion of lower symmetry was looked for, except any that an order of spins or orbitals brings, so the crystal may be unstable against one.", "The strongest bonds, judged by their lengths, form separate C₂₃H₂₈PO₃N groups, and the shortest contact between those is H–H at 2.09 Å. Between atoms other than H it is C–O at 3.05 Å.", "No moments survive from a start with parallel spins.", "The band gap is indirect, from the zone-boundary point k = (0, 0.5, −0.5) to the zone-boundary point k = (0.5, −0.5, 0). The least direct gap lies at the zone-boundary point k = (0.5, 0, 0). Here k is in the reciprocal axes of the conventional cell."]}, "run_times": {"relaxation_and_ground_state": ["The learned potential PET-MAD, first guess at the structure, which DFT may not use (56 atoms): 79 s on 4 vCPUs (AMD EPYC).", "r²SCAN+rVV10 single point, 2 runs (56 atoms, 24 k-points, spin-polarised): 20 to 21 s each on 16 vCPUs (AMD EPYC).", "r²SCAN+rVV10 relaxation, 3 runs (56 atoms): from 31 s (12 k-points, 13 steps) to 41 s (24 k-points, 12 steps) on 16 vCPUs (AMD EPYC), summing to 1.8 min.", "r²SCAN+rVV10 single point with band energies, 3 runs (56 atoms, 24 k-points): from 15 s (bands at 15 k-points) to 33 s (bands at 84 k-points) on 16 vCPUs (AMD EPYC), summing to 80 s.", "Together these used 67 vCPU-minutes."]}}